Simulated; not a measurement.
{"formula": "Na3LiZr2S6", "space_group": "C2/m", "property": "Bader charges", "method": {"name": "r²SCAN, with Bader's analysis of the density", "program": "our DFT code", "known_error": "In our tests on over 100 crystals, our DFT code's and VASP's mean charges of an element differed by 0.01 e in the median, and by about 0.3 e at most, in perchlorates, where our DFT code's match a calculation with all the electrons."}, "notes": ["A Bader charge is not an oxidation state: in a salt it's usually smaller, and in an alloy it also counts how the atoms share the space.", "Our own script averages the atoms' charges, and gives any maximum of the density on a bond between two like atoms of a non-metal or metalloid to those atoms.", "The remaining notes are on the crystal's structure and ground state.", "The gap in r²SCAN is typically 20 to 30% too narrow, by our tests."], "values": {"mean_charges_e": {"Na": 0.86, "Li": 0.91, "Zr": 2.24, "S": -1.33}, "mean_basin_volumes_Å3": {"Na": 9.0, "Li": 3.8, "Zr": 12.4, "S": 31.3}}, "structure": {"cell": {"a": 6.552, "b": 11.348, "c": 6.906, "beta": 108.48}, "sites": [["Na", "2a", 0, 0, 0], ["Na", "4g", 0, 0.3388, 0], ["Li", "2d", 0, 0.5, 0.5], ["Zr", "4h", 0, 0.1676, 0.5], ["S", "4i", 0.2254, 0, 0.7195], ["S", "8j", 0.2478, 0.3259, 0.72]], "relaxed_in": "r²SCAN", "starting_structure": "a calculated one from the Alexandria database"}, "ground_state": {"method": "r²SCAN", "program": "our DFT code", "energy_above_hull_meV_per_atom": 0, "magnetic_order": "none"}, "run_times": {"this_property": ["Our DFT code, r²SCAN single point with Bader charges (12 atoms, 180 k-points): 18 s on 4 vCPUs (AMD EPYC)."]}}